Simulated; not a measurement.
{"material": "amorphous Ca₀.₇Be₀.₃O₁ on GaN", "family": "amorphous insulators on GaN and silicon carbide", "design": {"channel": "GaN", "host": "Ca", "guest": "Be", "share": 0.3, "nitrogen": 0}, "what": "one periodic stack of amorphous Ca₀.₇Be₀.₃O₁ and GaN(0001), with two interfaces", "formula": "Be19Ca44Ga120H18N120O72", "method": "Quenched from the melt with the learned potential PET-MAD, and partly relaxed in r²SCAN with the channel's inner planes held. The barriers use this stack's line-up, HSE06 edges for the channel, and dielectric-dependent PBE0 edges for the vibrating glass. The channel is two mirrored halves, whose backs are capped with hydrogen and face each other across a gap.", "check_against_measurements": {"summary": "Barriers for holes were compared with 18 photoemission values from three groups, mostly of simple oxides on GaN. A change of insulator within one group's values was 0.63 eV off, against 1.03 eV for predicting no change, but among the metal oxides alone it was hardly better than predicting no change. Barriers for electrons failed the same check (1.6 eV off, no better than no change), and oxynitrides, the interface's own dipole and the other properties are unchecked.", "properties": {"barrier for holes": {"bar": "missed, with an error in a change of 0.63 eV, where 0.5 was allowed and predicting no change gives 1.03", "least_change_taken_as_resolved": "0.65 eV"}}, "failed": {"barrier for electrons": "an error in a change of 1.63 eV, against a bar of 0.50 and 1.60 for predicting no change"}}, "known_limit": "Against 12 measured cases on GaN and SiC, ten of this method's conduction edges were within about 0.8 eV, as often high as low. MgO's was about 3 eV too low, and that of an oxide of Al and Ti 1.5 eV too high. So a change in the barrier for electrons between insulators was no better than predicting none.", "caveats": ["By our own rule, a cell is partly crystallised if its cations' strongest Bragg peak is over half a perfect crystal's. Glassy ones have 0.15 to 0.4 of it, and some lie between.", "The hybrid's gaps of these glasses can miss those of real films by about 2 eV either way. Silica's is 9.9 eV against a measured 8.9 (Afanas'ev and Stesmans, 2000), and MgO's barriers on GaN are 2.3 eV for holes and 0.1 for electrons, against a measured 1.2 and 2.8 (Supardan and colleagues, 2019)."], "quench_ps": 13.8, "partly_crystallised": false, "strongest_bragg_peak_of_the_cations": 0.181, "barriers_ev": {"electrons": 0.286, "holes": 1.983}, "r2scan_gap_at_one_k_point_ev": 1.788, "largest_force_left_ev_angstrom": 0.251, "structure_from_learned_potential": {"lattice_angstrom": [[9.567, 5.524, 0.0], [-9.567, 5.524, 0.0], [0.0, 0.0, 51.558]], "sites_fractional": [["Ga", 0.0059, 0.4998, 0.5451], ["Ga", 0.1765, 0.8365, 0.5463], ["Ga", 0.0027, 0.0018, 0.5438], ["Ga", 0.1731, 0.3323, 0.5433], ["Ga", 0.3347, 0.6598, 0.5446], ["Ga", 0.3288, 0.1614, 0.5434], ["Ga", 0.5015, 0.4988, 0.542], ["Ga", 0.6712, 0.8364, 0.5456], ["Ga", 0.5016, 0.0019, 0.5433], ["Ga", 0.6684, 0.3312, 0.5446], ["Ga", 0.8412, 0.6698, 0.546], ["Ga", 0.8367, 0.1674, 0.5475], ["N", 0.1714, 0.6685, 0.5326], ["N", 0.335, 0.9991, 0.5309], ["N", 0.1675, 0.1657, 0.5303], ["N", 0.3351, 0.4988, 0.5301], ["N", 0.501, 0.8315, 0.5327], ["N", 0.5001, 0.3291, 0.5317], ["N", 0.673, 0.6689, 0.5325], ["N", 0.8349, 0.0019, 0.5322], ["N", 0.6717, 0.1665, 0.5321], ["N", 0.837, 0.5007, 0.5327], ["N", 0.0073, 0.8344, 0.5328], ["N", 0.0033, 0.3316, 0.5326], ["Ga", 0.1674, 0.6673, 0.4946], ["Ga", 0.3329, 0.9994, 0.4937], ["Ga", 0.1668, 0.1666, 0.4933], ["Ga", 0.333, 0.4999, 0.4932], ["Ga", 0.5001, 0.8327, 0.4945], ["Ga", 0.4999, 0.3321, 0.4939], ["Ga", 0.6684, 0.6679, 0.4944], ["Ga", 0.8334, 0.0009, 0.4945], ["Ga", 0.6681, 0.1668, 0.4943], ["Ga", 0.8339, 0.5004, 0.4946], ["Ga", 0.0014, 0.8334, 0.4946], ["Ga", 0.9998, 0.3325, 0.4946], ["N", 0.0, 0.5, 0.4814], ["N", 0.1667, 0.8333, 0.4814], ["N", 0.0, 0.0, 0.4814], ["N", 0.1667, 0.3333, 0.4814], ["N", 0.3333, 0.6667, 0.4814], ["N", 0.3333, 0.1667, 0.4814], ["N", 0.5, 0.5, 0.4814], ["N", 0.6667, 0.8333, 0.4814], ["N", 0.5, 0.0, 0.4814], ["N", 0.6667, 0.3333, 0.4814], ["N", 0.8333, 0.6667, 0.4814], ["N", 0.8333, 0.1667, 0.4814], ["Ga", 0.0, 0.5, 0.4434], ["Ga", 0.1667, 0.8333, 0.4434], ["Ga", 0.0, 0.0, 0.4434], ["Ga", 0.1667, 0.3333, 0.4434], ["Ga", 0.3333, 0.6667, 0.4434], ["Ga", 0.3333, 0.1667, 0.4434], ["Ga", 0.5, 0.5, 0.4434], ["Ga", 0.6667, 0.8333, 0.4434], ["Ga", 0.5, 0.0, 0.4434], ["Ga", 0.6667, 0.3333, 0.4434], ["Ga", 0.8333, 0.6667, 0.4434], ["Ga", 0.8333, 0.1667, 0.4434], ["N", 0.1667, 0.6667, 0.431], ["N", 0.3333, 1.0, 0.431], ["N", 0.1667, 0.1667, 0.431], ["N", 0.3333, 0.5, 0.431], ["N", 0.5, 0.8333, 0.431], ["N", 0.5, 0.3333, 0.431], ["N", 0.6667, 0.6667, 0.431], ["N", 0.8333, 1.0, 0.431], ["N", 0.6667, 0.1667, 0.431], ["N", 0.8333, 0.5, 0.431], ["N", 0.0, 0.8333, 0.431], ["N", 1.0, 0.3333, 0.431], ["Ga", 0.1667, 0.6667, 0.3931], ["Ga", 0.3333, 1.0, 0.3931], ["Ga", 0.1667, 0.1667, 0.3931], ["Ga", 0.3333, 0.5, 0.3931], ["Ga", 0.5, 0.8333, 0.3931], ["Ga", 0.5, 0.3333, 0.3931], ["Ga", 0.6667, 0.6667, 0.3931], ["Ga", 0.8333, 1.0, 0.3931], ["Ga", 0.6667, 0.1667, 0.3931], ["Ga", 0.8333, 0.5, 0.3931], ["Ga", 0.0, 0.8333, 0.3931], ["Ga", 1.0, 0.3333, 0.3931], ["N", 0.0, 0.5, 0.3807], ["N", 0.1667, 0.8333, 0.3807], ["N", 0.0, 0.0, 0.3807], ["N", 0.1667, 0.3333, 0.3807], ["N", 0.3333, 0.6667, 0.3807], ["N", 0.3333, 0.1667, 0.3807], ["N", 0.5, 0.5, 0.3807], ["N", 0.6667, 0.8333, 0.3807], ["N", 0.5, 0.0, 0.3807], ["N", 0.6667, 0.3333, 0.3807], ["N", 0.8333, 0.6667, 0.3807], ["N", 0.8333, 0.1667, 0.3807], ["Ga", 0.0, 0.5, 0.3427], ["Ga", 0.1667, 0.8333, 0.3427], ["Ga", 0.0, 0.0, 0.3427], ["Ga", 0.1667, 0.3333, 0.3427], ["Ga", 0.3333, 0.6667, 0.3427], ["Ga", 0.3333, 0.1667, 0.3427], ["Ga", 0.5, 0.5, 0.3427], ["Ga", 0.6667, 0.8333, 0.3427], ["Ga", 0.5, 0.0, 0.3427], ["Ga", 0.6667, 0.3333, 0.3427], ["Ga", 0.8333, 0.6667, 0.3427], ["Ga", 0.8333, 0.1667, 0.3427], ["N", 0.1667, 0.6667, 0.3303], ["N", 0.3333, 1.0, 0.3303], ["N", 0.1667, 0.1667, 0.3303], ["N", 0.3333, 0.5, 0.3303], ["N", 0.5, 0.8333, 0.3303], ["N", 0.5, 0.3333, 0.3303], ["N", 0.6667, 0.6667, 0.3303], ["N", 0.8333, 1.0, 0.3303], ["N", 0.6667, 0.1667, 0.3303], ["N", 0.8333, 0.5, 0.3303], ["N", 0.0, 0.8333, 0.3303], ["N", 1.0, 0.3333, 0.3303], ["H", 0.3333, 1.0, 0.3105], ["H", 0.1667, 0.1667, 0.3105], ["H", 0.3333, 0.5, 0.3105], ["H", 0.5, 0.8333, 0.3105], ["H", 0.6667, 0.6667, 0.3105], ["H", 0.6667, 0.1667, 0.3105], ["H", 0.8333, 0.5, 0.3105], ["H", 0.0, 0.8333, 0.3105], ["H", 1.0, 0.3333, 0.3105], ["Ga", 0.0017, 0.5012, 0.9999], ["Ga", 0.1726, 0.8351, 0.0017], ["Ga", 0.9985, 0.9944, 0.9977], ["Ga", 0.1645, 0.3283, 0.9991], ["Ga", 0.3317, 0.6634, 0.9976], ["Ga", 0.3336, 0.1671, 0.0001], ["Ga", 0.5045, 0.5004, 0.9993], ["Ga", 0.6629, 0.8357, 0.0014], ["Ga", 0.5016, 0.0002, 0.0005], ["Ga", 0.6653, 0.3332, 0.0027], ["Ga", 0.8345, 0.669, 0.0019], ["Ga", 0.8321, 0.1655, 0.9979], ["N", 0.1677, 0.6645, 0.0122], ["N", 0.3376, 0.0036, 0.0136], ["N", 0.1641, 0.1619, 0.0118], ["N", 0.3344, 0.4975, 0.0112], ["N", 0.4931, 0.8311, 0.0128], ["N", 0.4983, 0.3328, 0.013], ["N", 0.6669, 0.6681, 0.0127], ["N", 0.8359, 0.0018, 0.0119], ["N", 0.667, 0.1663, 0.0125], ["N", 0.8345, 0.5005, 0.0134], ["N", 0.0029, 0.8329, 0.0128], ["N", 0.9998, 0.3333, 0.0116], ["Ga", 0.1673, 0.666, 0.0501], ["Ga", 0.3345, 0.001, 0.0507], ["Ga", 0.166, 0.1657, 0.0497], ["Ga", 0.3334, 0.4999, 0.0494], ["Ga", 0.4981, 0.8326, 0.0503], ["Ga", 0.4991, 0.3332, 0.0506], ["Ga", 0.6662, 0.6665, 0.0505], ["Ga", 0.8347, 0.0011, 0.0497], ["Ga", 0.6671, 0.1659, 0.0503], ["Ga", 0.8344, 0.5004, 0.0508], ["Ga", 0.0007, 0.8342, 0.0504], ["Ga", 0.9999, 0.333, 0.0497], ["N", 0.0, 0.5, 0.0628], ["N", 0.1667, 0.8333, 0.0628], ["N", 0.0, 0.0, 0.0628], ["N", 0.1667, 0.3333, 0.0628], ["N", 0.3333, 0.6667, 0.0628], ["N", 0.3333, 0.1667, 0.0628], ["N", 0.5, 0.5, 0.0628], ["N", 0.6667, 0.8333, 0.0628], ["N", 0.5, 0.0, 0.0628], ["N", 0.6667, 0.3333, 0.0628], ["N", 0.8333, 0.6667, 0.0628], ["N", 0.8333, 0.1667, 0.0628], ["Ga", 0.0, 0.5, 0.1007], ["Ga", 0.1667, 0.8333, 0.1007], ["Ga", 0.0, 0.0, 0.1007], ["Ga", 0.1667, 0.3333, 0.1007], ["Ga", 0.3333, 0.6667, 0.1007], ["Ga", 0.3333, 0.1667, 0.1007], ["Ga", 0.5, 0.5, 0.1007], ["Ga", 0.6667, 0.8333, 0.1007], ["Ga", 0.5, 0.0, 0.1007], ["Ga", 0.6667, 0.3333, 0.1007], ["Ga", 0.8333, 0.6667, 0.1007], ["Ga", 0.8333, 0.1667, 0.1007], ["N", 0.1667, 0.6667, 0.1132], ["N", 0.3333, 1.0, 0.1132], ["N", 0.1667, 0.1667, 0.1132], ["N", 0.3333, 0.5, 0.1132], ["N", 0.5, 0.8333, 0.1132], ["N", 0.5, 0.3333, 0.1132], ["N", 0.6667, 0.6667, 0.1132], ["N", 0.8333, 1.0, 0.1132], ["N", 0.6667, 0.1667, 0.1132], ["N", 0.8333, 0.5, 0.1132], ["N", 0.0, 0.8333, 0.1132], ["N", 1.0, 0.3333, 0.1132], ["Ga", 0.1667, 0.6667, 0.1511], ["Ga", 0.3333, 1.0, 0.1511], ["Ga", 0.1667, 0.1667, 0.1511], ["Ga", 0.3333, 0.5, 0.1511], ["Ga", 0.5, 0.8333, 0.1511], ["Ga", 0.5, 0.3333, 0.1511], ["Ga", 0.6667, 0.6667, 0.1511], ["Ga", 0.8333, 1.0, 0.1511], ["Ga", 0.6667, 0.1667, 0.1511], ["Ga", 0.8333, 0.5, 0.1511], ["Ga", 0.0, 0.8333, 0.1511], ["Ga", 1.0, 0.3333, 0.1511], ["N", 0.0, 0.5, 0.1635], ["N", 0.1667, 0.8333, 0.1635], ["N", 0.0, 0.0, 0.1635], ["N", 0.1667, 0.3333, 0.1635], ["N", 0.3333, 0.6667, 0.1635], ["N", 0.3333, 0.1667, 0.1635], ["N", 0.5, 0.5, 0.1635], ["N", 0.6667, 0.8333, 0.1635], ["N", 0.5, 0.0, 0.1635], ["N", 0.6667, 0.3333, 0.1635], ["N", 0.8333, 0.6667, 0.1635], ["N", 0.8333, 0.1667, 0.1635], ["Ga", 0.0, 0.5, 0.2015], ["Ga", 0.1667, 0.8333, 0.2015], ["Ga", 0.0, 0.0, 0.2015], ["Ga", 0.1667, 0.3333, 0.2015], ["Ga", 0.3333, 0.6667, 0.2015], ["Ga", 0.3333, 0.1667, 0.2015], ["Ga", 0.5, 0.5, 0.2015], ["Ga", 0.6667, 0.8333, 0.2015], ["Ga", 0.5, 0.0, 0.2015], ["Ga", 0.6667, 0.3333, 0.2015], ["Ga", 0.8333, 0.6667, 0.2015], ["Ga", 0.8333, 0.1667, 0.2015], ["N", 0.1667, 0.6667, 0.2139], ["N", 0.3333, 1.0, 0.2139], ["N", 0.1667, 0.1667, 0.2139], ["N", 0.3333, 0.5, 0.2139], ["N", 0.5, 0.8333, 0.2139], ["N", 0.5, 0.3333, 0.2139], ["N", 0.6667, 0.6667, 0.2139], ["N", 0.8333, 1.0, 0.2139], ["N", 0.6667, 0.1667, 0.2139], ["N", 0.8333, 0.5, 0.2139], ["N", 0.0, 0.8333, 0.2139], ["N", 1.0, 0.3333, 0.2139], ["H", 0.3333, 1.0, 0.2337], ["H", 0.1667, 0.1667, 0.2337], ["H", 0.3333, 0.5, 0.2337], ["H", 0.5, 0.8333, 0.2337], ["H", 0.6667, 0.6667, 0.2337], ["H", 0.6667, 0.1667, 0.2337], ["H", 0.8333, 0.5, 0.2337], ["H", 0.0, 0.8333, 0.2337], ["H", 1.0, 0.3333, 0.2337], ["O", 0.0907, 0.5926, 0.6821], ["O", 0.8166, 0.1805, 0.9632], ["O", 0.4297, 0.4916, 0.8645], ["O", 0.2172, 0.8637, 0.967], ["O", 0.6497, 0.4711, 0.6272], ["O", 0.017, 0.024, 0.5788], ["O", 0.2414, 0.317, 0.9107], ["Be", 0.0482, 0.5897, 0.652], ["Ca", 0.3267, 0.6431, 0.8324], ["O", 0.5516, 0.754, 0.8465], ["Ca", 0.1626, 0.1312, 0.9401], ["O", 0.1523, 0.9211, 0.9084], ["Be", 0.8776, 0.6968, 0.8628], ["Ca", 0.2224, 0.8376, 0.8726], ["O", 0.207, 0.7223, 0.8073], ["O", 0.6727, 0.8446, 0.5813], ["Be", 0.5537, 0.1417, 0.8631], ["Ca", 0.8444, 0.4936, 0.6008], ["Ca", 0.3355, 0.6693, 0.7704], ["Ca", 0.137, 0.3405, 0.7932], ["Ca", 0.42, 0.3177, 0.8917], ["Be", 0.9697, 0.5841, 0.6993], ["Ca", 0.6562, 0.2019, 0.9412], ["Ca", 0.0423, 0.8705, 0.6036], ["O", 0.6494, 0.5828, 0.7261], ["Ca", 0.8578, 0.6446, 0.7553], ["Ca", 0.4151, 0.3707, 0.8289], ["Ca", 0.3963, 0.4744, 0.7112], ["O", 0.8845, 0.2543, 0.703], ["O", 0.8954, 0.8579, 0.7435], ["O", 0.6622, 0.3289, 0.5801], ["Ca", 0.7345, 0.4108, 0.8866], ["O", 0.6217, 0.5429, 0.8068], ["O", 0.2103, 0.855, 0.5831], ["Be", 0.5203, 0.5835, 0.7924], ["Ca", 0.6114, 0.8299, 0.6584], ["Be", 0.1445, 0.1634, 0.5917], ["Ca", 0.0401, 0.7717, 0.9427], ["Be", 0.3779, 0.5889, 0.6414], ["O", 0.2987, 0.1296, 0.579], ["O", 0.01, 0.8437, 0.8646], ["O", 0.4503, 0.9874, 0.8711], ["Ca", 0.6895, 0.4182, 0.7067], ["Be", 0.3466, 0.4865, 0.5895], ["O", 0.9902, 0.4458, 0.8236], ["Ca", 0.9898, 0.3373, 0.9418], ["Ca", 0.1761, 0.3761, 0.8736], ["O", 0.4282, 0.5767, 0.6702], ["Be", 0.1016, 0.7801, 0.8019], ["O", 0.3933, 0.6607, 0.7293], ["O", 0.5196, 0.488, 0.9635], ["O", 0.8572, 0.6828, 0.5822], ["O", 0.3348, 0.6268, 0.5804], ["Ca", 0.3333, 0.7181, 0.6893], ["Ca", 0.4111, 0.0694, 0.6628], ["Be", 0.0139, 0.8632, 0.8946], ["O", 0.1042, 0.9186, 0.804], ["O", 0.7667, 0.802, 0.6351], ["O", 0.6406, 0.8404, 0.9671], ["O", 0.4131, 0.0906, 0.6201], ["Ca", 0.8483, 0.0076, 0.6101], ["O", 0.9903, 0.9588, 0.9625], ["O", 0.9725, 0.5101, 0.9637], ["Ca", 0.4622, 0.4049, 0.6527], ["Ca", 0.6576, 0.6551, 0.6], ["O", 0.0209, 0.5012, 0.5804], ["Ca", 0.7886, 0.4868, 0.8182], ["O", 0.8829, 0.0103, 0.8173], ["O", 0.4882, 0.0134, 0.9634], ["Ca", 0.0697, 0.0269, 0.8369], ["Ca", 0.0586, 0.3613, 0.6735], ["O", 0.6844, 0.3752, 0.9667], ["Be", 0.3442, 0.0081, 0.9627], ["O", 0.4829, 0.4921, 0.5772], ["O", 0.961, 0.6362, 0.7933], ["Ca", 0.6202, 0.932, 0.8732], ["Ca", 0.7801, 0.8043, 0.9455], ["Be", 0.833, 0.5085, 0.9647], ["O", 0.6459, 0.8023, 0.9059], ["O", 0.3267, 0.6477, 0.962], ["O", 0.3408, 0.1463, 0.9642], ["O", 0.8565, 0.6041, 0.6856], ["O", 0.363, 0.5057, 0.7996], ["O", 0.1115, 0.5056, 0.7747], ["Ca", 0.9731, 0.1197, 0.7196], ["Ca", 0.6291, 0.776, 0.7381], ["O", 0.5344, 0.2715, 0.859], ["Ca", 0.8306, 0.7724, 0.7037], ["O", 0.5763, 0.732, 0.781], ["O", 0.3682, 0.4845, 0.6209], ["O", 0.7497, 0.9174, 0.6989], ["O", 0.953, 0.2046, 0.8762], ["Be", 0.7413, 0.7521, 0.8941], ["O", 0.0333, 0.6973, 0.6341], ["O", 0.8377, 0.1752, 0.5834], ["Ca", 0.1829, 0.6618, 0.6064], ["O", 0.4994, 0.2849, 0.683], ["O", 0.1537, 0.3085, 0.9636], ["O", 0.5865, 0.3741, 0.9209], ["O", 0.9279, 0.5369, 0.7276], ["Ca", 0.8222, 0.6484, 0.647], ["O", 0.168, 0.334, 0.7072], ["Be", 0.5608, 0.634, 0.8608], ["O", 0.7224, 0.6739, 0.8668], ["O", 0.8365, 0.6497, 0.9655], ["O", 0.0293, 0.4613, 0.6367], ["O", 0.8739, 0.7715, 0.9086], ["O", 0.6943, 0.0404, 0.6382], ["O", 0.1639, 0.6002, 0.8637], ["O", 0.8242, 0.3001, 0.9093], ["Ca", 0.7135, 0.7918, 0.8168], ["Be", 0.3508, 0.0215, 0.5911], ["Ca", 0.4733, 0.3119, 0.5988], ["Ca", 0.9005, 0.2043, 0.8353], ["Be", 0.0663, 0.568, 0.7975], ["Be", 0.5852, 0.4128, 0.9496], ["Ca", 0.7045, 0.0852, 0.6832], ["O", 0.3785, 0.7254, 0.6368], ["O", 0.7147, 0.1774, 0.8637], ["Be", 0.8363, 0.2267, 0.8852], ["Ca", 0.4886, 0.833, 0.5992], ["Ca", 0.0406, 0.3309, 0.6038], ["Ca", 0.3394, 0.4741, 0.9436], ["Ca", 0.4883, 0.8311, 0.9427], ["Ca", 0.0345, 0.4048, 0.7353], ["O", 0.4821, 0.0069, 0.5788], ["O", 0.8968, 0.5689, 0.8568], ["O", 0.1746, 0.2635, 0.8343], ["O", 0.0263, 0.1962, 0.7604], ["Be", 0.0257, 0.542, 0.8486], ["O", 0.0882, 0.1596, 0.6199], ["Ca", 0.6484, 0.154, 0.6059], ["O", 0.2061, 0.3282, 0.579], ["O", 0.4748, 0.9406, 0.6842], ["Ca", 0.9884, 0.9961, 0.7775]]}, "structure_after_r2scan": {"lattice_angstrom": [[9.567, 5.524, 0.0], [-9.567, 5.524, 0.0], [0.0, 0.0, 51.558]], "sites_fractional": [["Ga", 0.002, 0.4999, 0.5451], ["Ga", 0.1763, 0.8372, 0.5451], ["Ga", 0.0004, 0.0044, 0.5432], ["Ga", 0.1695, 0.3324, 0.5433], ["Ga", 0.3303, 0.6591, 0.5438], ["Ga", 0.3273, 0.1615, 0.5427], ["Ga", 0.4973, 0.4984, 0.5421], ["Ga", 0.6682, 0.8382, 0.545], ["Ga", 0.5004, 0.004, 0.5428], ["Ga", 0.6653, 0.3328, 0.5448], ["Ga", 0.8392, 0.6724, 0.5458], ["Ga", 0.8338, 0.1686, 0.5474], ["N", 0.1676, 0.6675, 0.5322], ["N", 0.3341, 0.9999, 0.5302], ["N", 0.1661, 0.1675, 0.5302], ["N", 0.3318, 0.4981, 0.5301], ["N", 0.4975, 0.8319, 0.5325], ["N", 0.4981, 0.3306, 0.5316], ["N", 0.6697, 0.6694, 0.5328], ["N", 0.8324, 0.0033, 0.532], ["N", 0.6704, 0.1692, 0.5321], ["N", 0.8343, 0.5025, 0.5329], ["N", 0.0063, 0.8368, 0.5329], ["N", 0.0007, 0.3324, 0.5327], ["Ga", 0.1666, 0.6669, 0.4943], ["Ga", 0.333, 0.9996, 0.4932], ["Ga", 0.1667, 0.1671, 0.4932], ["Ga", 0.3326, 0.4996, 0.493], ["Ga", 0.4996, 0.8329, 0.4943], ["Ga", 0.4999, 0.3325, 0.4938], ["Ga", 0.668, 0.6678, 0.4944], ["Ga", 0.833, 0.0012, 0.4943], ["Ga", 0.6682, 0.1674, 0.4943], ["Ga", 0.8336, 0.5006, 0.4947], ["Ga", 0.0012, 0.8337, 0.4945], ["Ga", 0.9995, 0.3326, 0.4946], ["N", 0.0, 0.5, 0.4814], ["N", 0.1667, 0.8333, 0.4814], ["N", 0.0, 0.0, 0.4814], ["N", 0.1667, 0.3333, 0.4814], ["N", 0.3333, 0.6667, 0.4814], ["N", 0.3333, 0.1667, 0.4814], ["N", 0.5, 0.5, 0.4814], ["N", 0.6667, 0.8333, 0.4814], ["N", 0.5, 0.0, 0.4814], ["N", 0.6667, 0.3333, 0.4814], ["N", 0.8333, 0.6667, 0.4814], ["N", 0.8333, 0.1667, 0.4814], ["Ga", 0.0, 0.5, 0.4434], ["Ga", 0.1667, 0.8333, 0.4434], ["Ga", 0.0, 0.0, 0.4434], ["Ga", 0.1667, 0.3333, 0.4434], ["Ga", 0.3333, 0.6667, 0.4434], ["Ga", 0.3333, 0.1667, 0.4434], ["Ga", 0.5, 0.5, 0.4434], ["Ga", 0.6667, 0.8333, 0.4434], ["Ga", 0.5, 0.0, 0.4434], ["Ga", 0.6667, 0.3333, 0.4434], ["Ga", 0.8333, 0.6667, 0.4434], ["Ga", 0.8333, 0.1667, 0.4434], ["N", 0.1667, 0.6667, 0.431], ["N", 0.3333, 1.0, 0.431], ["N", 0.1667, 0.1667, 0.431], ["N", 0.3333, 0.5, 0.431], ["N", 0.5, 0.8333, 0.431], ["N", 0.5, 0.3333, 0.431], ["N", 0.6667, 0.6667, 0.431], ["N", 0.8333, 1.0, 0.431], ["N", 0.6667, 0.1667, 0.431], ["N", 0.8333, 0.5, 0.431], ["N", 0.0, 0.8333, 0.431], ["N", 1.0, 0.3333, 0.431], ["Ga", 0.1667, 0.6667, 0.3931], ["Ga", 0.3333, 1.0, 0.3931], ["Ga", 0.1667, 0.1667, 0.3931], ["Ga", 0.3333, 0.5, 0.3931], ["Ga", 0.5, 0.8333, 0.3931], ["Ga", 0.5, 0.3333, 0.3931], ["Ga", 0.6667, 0.6667, 0.3931], ["Ga", 0.8333, 1.0, 0.3931], ["Ga", 0.6667, 0.1667, 0.3931], ["Ga", 0.8333, 0.5, 0.3931], ["Ga", 0.0, 0.8333, 0.3931], ["Ga", 1.0, 0.3333, 0.3931], ["N", 0.0, 0.5, 0.3807], ["N", 0.1667, 0.8333, 0.3807], ["N", 0.0, 0.0, 0.3807], ["N", 0.1667, 0.3333, 0.3807], ["N", 0.3333, 0.6667, 0.3807], ["N", 0.3333, 0.1667, 0.3807], ["N", 0.5, 0.5, 0.3807], ["N", 0.6667, 0.8333, 0.3807], ["N", 0.5, 0.0, 0.3807], ["N", 0.6667, 0.3333, 0.3807], ["N", 0.8333, 0.6667, 0.3807], ["N", 0.8333, 0.1667, 0.3807], ["Ga", 0.0, 0.5, 0.3427], ["Ga", 0.1667, 0.8333, 0.3427], ["Ga", 0.0, 0.0, 0.3427], ["Ga", 0.1667, 0.3333, 0.3427], ["Ga", 0.3333, 0.6667, 0.3427], ["Ga", 0.3333, 0.1667, 0.3427], ["Ga", 0.5, 0.5, 0.3427], ["Ga", 0.6667, 0.8333, 0.3427], ["Ga", 0.5, 0.0, 0.3427], ["Ga", 0.6667, 0.3333, 0.3427], ["Ga", 0.8333, 0.6667, 0.3427], ["Ga", 0.8333, 0.1667, 0.3427], ["N", 0.1667, 0.6667, 0.3303], ["N", 0.3333, 1.0, 0.3303], ["N", 0.1667, 0.1667, 0.3303], ["N", 0.3333, 0.5, 0.3303], ["N", 0.5, 0.8333, 0.3303], ["N", 0.5, 0.3333, 0.3303], ["N", 0.6667, 0.6667, 0.3303], ["N", 0.8333, 1.0, 0.3303], ["N", 0.6667, 0.1667, 0.3303], ["N", 0.8333, 0.5, 0.3303], ["N", 0.0, 0.8333, 0.3303], ["N", 1.0, 0.3333, 0.3303], ["H", 0.3333, 1.0, 0.3105], ["H", 0.1667, 0.1667, 0.3105], ["H", 0.3333, 0.5, 0.3105], ["H", 0.5, 0.8333, 0.3105], ["H", 0.6667, 0.6667, 0.3105], ["H", 0.6667, 0.1667, 0.3105], ["H", 0.8333, 0.5, 0.3105], ["H", 0.0, 0.8333, 0.3105], ["H", 1.0, 0.3333, 0.3105], ["Ga", 0.0005, 0.5013, 0.0001], ["Ga", 0.1705, 0.8382, 0.0018], ["Ga", 0.9971, 0.9984, 0.9984], ["Ga", 0.1643, 0.33, 0.9995], ["Ga", 0.3292, 0.6646, 0.9974], ["Ga", 0.3336, 0.1699, 0.0004], ["Ga", 0.5026, 0.5014, 0.9991], ["Ga", 0.6617, 0.8351, 0.0007], ["Ga", 0.5007, 0.001, 0.0008], ["Ga", 0.6629, 0.3337, 0.0026], ["Ga", 0.8346, 0.6711, 0.0017], ["Ga", 0.8307, 0.1657, 0.9984], ["N", 0.1658, 0.6668, 0.012], ["N", 0.337, 0.0052, 0.0135], ["N", 0.1646, 0.1642, 0.0121], ["N", 0.3337, 0.5001, 0.0111], ["N", 0.4928, 0.8316, 0.0124], ["N", 0.498, 0.335, 0.0131], ["N", 0.6664, 0.6682, 0.0124], ["N", 0.8325, 0.0015, 0.012], ["N", 0.6657, 0.1677, 0.0125], ["N", 0.8332, 0.5011, 0.013], ["N", 0.0015, 0.8355, 0.0128], ["N", 0.9989, 0.3341, 0.0117], ["Ga", 0.1673, 0.6664, 0.0501], ["Ga", 0.3344, 0.0013, 0.0508], ["Ga", 0.1659, 0.1659, 0.05], ["Ga", 0.3335, 0.5001, 0.0495], ["Ga", 0.4981, 0.8326, 0.0502], ["Ga", 0.499, 0.3336, 0.0507], ["Ga", 0.6661, 0.6667, 0.0504], ["Ga", 0.8339, 0.0006, 0.0499], ["Ga", 0.6669, 0.1662, 0.0505], ["Ga", 0.834, 0.5005, 0.0508], ["Ga", 0.0004, 0.8343, 0.0505], ["Ga", 0.9998, 0.3332, 0.0498], ["N", 0.0, 0.5, 0.0628], ["N", 0.1667, 0.8333, 0.0628], ["N", 0.0, 0.0, 0.0628], ["N", 0.1667, 0.3333, 0.0628], ["N", 0.3333, 0.6667, 0.0628], ["N", 0.3333, 0.1667, 0.0628], ["N", 0.5, 0.5, 0.0628], ["N", 0.6667, 0.8333, 0.0628], ["N", 0.5, 0.0, 0.0628], ["N", 0.6667, 0.3333, 0.0628], ["N", 0.8333, 0.6667, 0.0628], ["N", 0.8333, 0.1667, 0.0628], ["Ga", 0.0, 0.5, 0.1007], ["Ga", 0.1667, 0.8333, 0.1007], ["Ga", 0.0, 0.0, 0.1007], ["Ga", 0.1667, 0.3333, 0.1007], ["Ga", 0.3333, 0.6667, 0.1007], ["Ga", 0.3333, 0.1667, 0.1007], ["Ga", 0.5, 0.5, 0.1007], ["Ga", 0.6667, 0.8333, 0.1007], ["Ga", 0.5, 0.0, 0.1007], ["Ga", 0.6667, 0.3333, 0.1007], ["Ga", 0.8333, 0.6667, 0.1007], ["Ga", 0.8333, 0.1667, 0.1007], ["N", 0.1667, 0.6667, 0.1132], ["N", 0.3333, 1.0, 0.1132], ["N", 0.1667, 0.1667, 0.1132], ["N", 0.3333, 0.5, 0.1132], ["N", 0.5, 0.8333, 0.1132], ["N", 0.5, 0.3333, 0.1132], ["N", 0.6667, 0.6667, 0.1132], ["N", 0.8333, 1.0, 0.1132], ["N", 0.6667, 0.1667, 0.1132], ["N", 0.8333, 0.5, 0.1132], ["N", 0.0, 0.8333, 0.1132], ["N", 1.0, 0.3333, 0.1132], ["Ga", 0.1667, 0.6667, 0.1511], ["Ga", 0.3333, 1.0, 0.1511], ["Ga", 0.1667, 0.1667, 0.1511], ["Ga", 0.3333, 0.5, 0.1511], ["Ga", 0.5, 0.8333, 0.1511], ["Ga", 0.5, 0.3333, 0.1511], ["Ga", 0.6667, 0.6667, 0.1511], ["Ga", 0.8333, 1.0, 0.1511], ["Ga", 0.6667, 0.1667, 0.1511], ["Ga", 0.8333, 0.5, 0.1511], ["Ga", 0.0, 0.8333, 0.1511], ["Ga", 1.0, 0.3333, 0.1511], ["N", 0.0, 0.5, 0.1635], ["N", 0.1667, 0.8333, 0.1635], ["N", 0.0, 0.0, 0.1635], ["N", 0.1667, 0.3333, 0.1635], ["N", 0.3333, 0.6667, 0.1635], ["N", 0.3333, 0.1667, 0.1635], ["N", 0.5, 0.5, 0.1635], ["N", 0.6667, 0.8333, 0.1635], ["N", 0.5, 0.0, 0.1635], ["N", 0.6667, 0.3333, 0.1635], ["N", 0.8333, 0.6667, 0.1635], ["N", 0.8333, 0.1667, 0.1635], ["Ga", 0.0, 0.5, 0.2015], ["Ga", 0.1667, 0.8333, 0.2015], ["Ga", 0.0, 0.0, 0.2015], ["Ga", 0.1667, 0.3333, 0.2015], ["Ga", 0.3333, 0.6667, 0.2015], ["Ga", 0.3333, 0.1667, 0.2015], ["Ga", 0.5, 0.5, 0.2015], ["Ga", 0.6667, 0.8333, 0.2015], ["Ga", 0.5, 0.0, 0.2015], ["Ga", 0.6667, 0.3333, 0.2015], ["Ga", 0.8333, 0.6667, 0.2015], ["Ga", 0.8333, 0.1667, 0.2015], ["N", 0.1667, 0.6667, 0.2139], ["N", 0.3333, 1.0, 0.2139], ["N", 0.1667, 0.1667, 0.2139], ["N", 0.3333, 0.5, 0.2139], ["N", 0.5, 0.8333, 0.2139], ["N", 0.5, 0.3333, 0.2139], ["N", 0.6667, 0.6667, 0.2139], ["N", 0.8333, 1.0, 0.2139], ["N", 0.6667, 0.1667, 0.2139], ["N", 0.8333, 0.5, 0.2139], ["N", 0.0, 0.8333, 0.2139], ["N", 1.0, 0.3333, 0.2139], ["H", 0.3333, 1.0, 0.2337], ["H", 0.1667, 0.1667, 0.2337], ["H", 0.3333, 0.5, 0.2337], ["H", 0.5, 0.8333, 0.2337], ["H", 0.6667, 0.6667, 0.2337], ["H", 0.6667, 0.1667, 0.2337], ["H", 0.8333, 0.5, 0.2337], ["H", 0.0, 0.8333, 0.2337], ["H", 1.0, 0.3333, 0.2337], ["O", 0.0576, 0.6098, 0.6822], ["O", 0.8103, 0.1761, 0.9637], ["O", 0.369, 0.4954, 0.8615], ["O", 0.2091, 0.8727, 0.9668], ["O", 0.6492, 0.4871, 0.6266], ["O", 0.0094, 0.0301, 0.5783], ["O", 0.2183, 0.3184, 0.9096], ["Be", 0.0346, 0.6081, 0.6514], ["Ca", 0.2592, 0.6275, 0.8329], ["O", 0.4844, 0.7533, 0.8428], ["Ca", 0.1631, 0.1346, 0.9409], ["O", 0.0926, 0.872, 0.9081], ["Be", 0.8192, 0.7041, 0.8654], ["Ca", 0.1586, 0.8332, 0.8665], ["O", 0.0711, 0.7103, 0.8245], ["O", 0.6647, 0.8489, 0.5807], ["Be", 0.5064, 0.1528, 0.8624], ["Ca", 0.8356, 0.5013, 0.6009], ["Ca", 0.2978, 0.6682, 0.7679], ["Ca", 0.0654, 0.3559, 0.7957], ["Ca", 0.4129, 0.3578, 0.8893], ["Be", 0.9395, 0.6116, 0.6989], ["Ca", 0.6521, 0.1977, 0.9422], ["Ca", 0.0535, 0.8852, 0.6006], ["O", 0.6141, 0.5991, 0.7249], ["Ca", 0.8094, 0.666, 0.756], ["Ca", 0.3465, 0.3659, 0.8266], ["Ca", 0.3512, 0.4802, 0.7104], ["O", 0.831, 0.2804, 0.7052], ["O", 0.8443, 0.8832, 0.7439], ["O", 0.6549, 0.3345, 0.5804], ["Ca", 0.7265, 0.4056, 0.8891], ["O", 0.5506, 0.536, 0.8079], ["O", 0.2137, 0.8554, 0.5818], ["Be", 0.4623, 0.5853, 0.7928], ["Ca", 0.5864, 0.8502, 0.6578], ["Be", 0.1207, 0.1695, 0.5921], ["Ca", 0.0495, 0.7352, 0.9423], ["Be", 0.3557, 0.5971, 0.6414], ["O", 0.3007, 0.1282, 0.5778], ["O", 0.9557, 0.8548, 0.8654], ["O", 0.3912, 0.9982, 0.8646], ["Ca", 0.6636, 0.4359, 0.7063], ["Be", 0.3353, 0.4887, 0.5896], ["O", 0.9148, 0.4365, 0.8228], ["Ca", 0.9866, 0.3297, 0.9428], ["Ca", 0.1186, 0.365, 0.8739], ["O", 0.3935, 0.5851, 0.6709], ["Be", 0.9633, 0.7501, 0.8103], ["O", 0.352, 0.6691, 0.7277], ["O", 0.5091, 0.4833, 0.9633], ["O", 0.8546, 0.6928, 0.5823], ["O", 0.3229, 0.625, 0.5796], ["Ca", 0.3022, 0.7315, 0.6872], ["Ca", 0.3739, 0.0849, 0.6613], ["Be", 0.9591, 0.8422, 0.8951], ["O", 0.9319, 0.8703, 0.8085], ["O", 0.7261, 0.8012, 0.6356], ["O", 0.6401, 0.8264, 0.966], ["O", 0.4055, 0.0929, 0.6194], ["Ca", 0.8345, 0.0091, 0.6101], ["O", 0.9873, 0.9765, 0.9631], ["O", 0.9682, 0.5059, 0.9634], ["Ca", 0.4731, 0.4454, 0.653], ["Ca", 0.6478, 0.659, 0.5986], ["O", 0.0103, 0.5019, 0.5805], ["Ca", 0.6978, 0.4718, 0.8241], ["O", 0.7894, 0.0235, 0.8172], ["O", 0.4832, 0.0097, 0.9636], ["Ca", 0.9641, 0.0359, 0.8428], ["Ca", 0.0114, 0.3762, 0.6761], ["O", 0.6789, 0.3754, 0.9661], ["Be", 0.3431, 0.0122, 0.9636], ["O", 0.4708, 0.4909, 0.5773], ["O", 0.8654, 0.6109, 0.7945], ["Ca", 0.5502, 0.9268, 0.8701], ["Ca", 0.7955, 0.8087, 0.946], ["Be", 0.8286, 0.5063, 0.9654], ["O", 0.5855, 0.8064, 0.9029], ["O", 0.3166, 0.6503, 0.9617], ["O", 0.3461, 0.1533, 0.9642], ["O", 0.8253, 0.6284, 0.6848], ["O", 0.3017, 0.5087, 0.798], ["O", 0.072, 0.547, 0.7789], ["Ca", 0.9156, 0.1364, 0.7218], ["Ca", 0.5877, 0.7869, 0.7369], ["O", 0.5128, 0.2945, 0.8554], ["Ca", 0.7942, 0.7925, 0.7031], ["O", 0.5284, 0.7307, 0.7796], ["O", 0.3557, 0.4942, 0.6212], ["O", 0.7101, 0.9372, 0.6991], ["O", 0.8946, 0.1673, 0.8719], ["Be", 0.6785, 0.7527, 0.892], ["O", 0.0304, 0.7184, 0.6333], ["O", 0.8316, 0.1782, 0.5835], ["Ca", 0.1723, 0.6652, 0.6059], ["O", 0.4753, 0.3, 0.6821], ["O", 0.155, 0.3109, 0.9641], ["O", 0.5672, 0.3697, 0.9201], ["O", 0.8995, 0.5733, 0.7277], ["Ca", 0.8199, 0.6765, 0.645], ["O", 0.1164, 0.3456, 0.71], ["Be", 0.5001, 0.6389, 0.8572], ["O", 0.6613, 0.6852, 0.8634], ["O", 0.8432, 0.652, 0.9651], ["O", 0.0164, 0.4767, 0.6372], ["O", 0.8052, 0.7489, 0.9044], ["O", 0.6967, 0.0663, 0.6401], ["O", 0.0994, 0.5726, 0.864], ["O", 0.8252, 0.2959, 0.9104], ["Ca", 0.6711, 0.7909, 0.8164], ["Be", 0.3525, 0.0258, 0.59], ["Ca", 0.4617, 0.3121, 0.5992], ["Ca", 0.8107, 0.2088, 0.8351], ["Be", 0.9777, 0.5617, 0.8001], ["Be", 0.5703, 0.404, 0.9494], ["Ca", 0.6627, 0.1043, 0.6831], ["O", 0.3618, 0.7357, 0.6357], ["O", 0.6624, 0.177, 0.8699], ["Be", 0.7995, 0.2045, 0.8866], ["Ca", 0.4745, 0.8302, 0.5971], ["Ca", 0.0285, 0.3374, 0.6052], ["Ca", 0.3321, 0.4783, 0.9436], ["Ca", 0.4885, 0.8298, 0.9425], ["Ca", 0.9851, 0.4273, 0.7373], ["O", 0.4839, 0.0131, 0.5782], ["O", 0.8419, 0.5775, 0.8586], ["O", 0.1148, 0.2629, 0.8324], ["O", 0.9543, 0.2196, 0.7624], ["Be", 0.9808, 0.5672, 0.8451], ["O", 0.0685, 0.1592, 0.6202], ["Ca", 0.6414, 0.16, 0.606], ["O", 0.1923, 0.3279, 0.5796], ["O", 0.4369, 0.9545, 0.6821], ["Ca", 0.9011, 0.0124, 0.7799]]}, "definitions": "The barrier for holes is the channel's valence edge less the insulator's, and that for electrons is the insulator's conduction edge less the channel's. By our own rule, the glass's valence edge passes over one filled level for every 20 anions, which in oxides usually puts it 0.2 to 0.7 eV under the highest, and with nitrogen can put it further. Its conduction edge passes over up to as many empty levels that are spread over fewer than ten atoms.", "run_times": ["r²SCAN and HSE06 on the channel's crystal (4 atoms): 11 s on 16 vCPUs (Intel Xeon).", "melt, quench and vibrations of the glass with PET-MAD, 6 runs (120 atoms): 2,843 to 2,996 s each on 4 vCPUs (AMD EPYC).", "r²SCAN relaxation of the glass in the DFT code, 6 runs (120 atoms): 212 to 1,113 s each on 16 vCPUs (AMD EPYC, Intel Xeon).", "levels of the glass in the DFT code, once with HSE06 and twice with dielectric-dependent PBE0, 6 runs (120 atoms): 263 to 553 s each on 16 vCPUs (AMD EPYC, Intel Xeon).", "melt and quench of the insulator on the channel with PET-MAD, 10 runs (303 atoms): 1,235 to 3,299 s each on 16 vCPUs (AMD EPYC).", "r²SCAN relaxation of the stack in the DFT code, 10 runs (393 atoms): 587 to 1,064 s each on 16 vCPUs (AMD EPYC, Intel Xeon)."]}